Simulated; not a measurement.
{"step": "Al(dmap)* → Al* + dmap*", "abbreviations": {"dmap": "1-dimethylamino-2-propoxide, C5H12NO"}, "face": "NiAl(100)", "about": "Part of a network of reactions for the thermal atomic layer deposition of NiAl on itself. The slab was cut from the crystal at rev-vdW-DF2's lattice (a = 2.881 Å), and is 8.6 Å thick, with its lowest 57% of atoms held and Al outermost. In rev-vdW-DF2 its surface energy is 26% above that of the lowest face that was tried, (110), at chemical potentials midway between those of the film's equilibria with its two neighbouring solids. In rev-vdW-DF2's tests of this slab with Cl, CO and an adatom, a finer k-mesh than the energies' moved an energy of adsorption by up to 0.02 eV (1.4%), a wider cell (where the site was the same) by 0.007 eV (0.4%), and more held layers by 0.03 eV (1.9%), where the percentages are of those energies' mean size.", "method": "Plane-wave PAW DFT in our DFT code. rev-vdW-DF2 made the structures and vibrations, from starts that learned potentials proposed, and r²SCAN+rVV10, optB88-vdW and RPBE are single points on those structures. optB88-vdW is close kin to rev-vdW-DF2, so their agreement shows little, and RPBE has no dispersion, so it binds large fragments too weakly. A star marks what is adsorbed. Each fragment is alone in its cell on a clean face, where a film that grows is crowded and rough. Energies are electronic, with no zero-point energy unless they say so. The slab is Al48Ni36, with its lowest 48 atoms held, in a cell of 1.00 nm² by 27.5 Å, with a dipole correction. Its k-mesh is 2×2 shifted for structures and 3×3 shifted for energies, which are extrapolated from a Gaussian smearing of 0.2 eV. Each energy had a search for lower electronic states. rev-vdW-DF2's also tested for a magnet, and the other methods have spin only where it found one. Wavenumbers are with the slab held still, so by the reduced mass the stretch of a bond to one of its atoms is too low, by up to about half where that atom is much the lighter. Reactants and products are each at their lowest found, and apart, from runs that aren't among those timed here. Atoms count as bonded within 1.22 times the sum of their covalent radii plus 0.1 Å, and hollows of different stacking aren't told apart.", "search": "The learned potential PET-MAD began 32 scans, and refined the lowest. Another learned potential climbed from 32 copies of the lowest tops. DFT tried 2 of the lowest paths, and a lower one may exist. Moves between sites and conformers are taken to be faster than the step. One calculator jumped between all these structures, which is the likely cause of any warning on its trajectory's energy.", "known_errors": ["Against 15 barriers of small molecules on Ru, Rh, Ir and NiAl, derived from measurements (three are those of functionals that match molecular beams, one of them RPBE), the mean absolute error was 0.41 eV (46% of the mean size) in rev-vdW-DF2, 0.50 (55%) in r²SCAN+rVV10, 0.35 (39%) in optB88-vdW and 0.16 (18%) in RPBE. On average rev-vdW-DF2 put the 7 from the gas 0.56 eV (77%) too low, the 5 splittings on the surface 0.29 eV (31%) too low and the 3 recombinations 0.28 eV (22%) too high. In rev-vdW-DF2, 29 differences between them of over 0.2 eV (0.87 on average) were 58% off, and 86% had the right sign. So rev-vdW-DF2 missed our pass mark (0.2 eV and 25%, with differences under 50% off and 85% right in sign). RPBE met it. Trends between faces are barely tested. No measured case had a halogen, a precursor or a large ligand, or was on Mo or a silicide.", "In all 26 whole reactions that were checked against tabulated enthalpies (of metal halides, carbonyls and RuO₄), all four methods put the way from the gaseous precursor to the film too far uphill, by a mean 1.6 to 1.9 eV a molecule (47% to 57% of the mean size). Their spread doesn't show this error, and how it's shared among the steps is unknown.", "A random 162 steps were searched again on PET-MAD alone, about three times as hard and from another seed. In rev-vdW-DF2 its top was over 0.1 eV lower (about 14% of a typical barrier) in 24, and that much higher in 11. Only 10 of the lower ones were converged saddles that lead to the products, and those were at most 0.5 eV lower.", "As a test of the program alone, VASP made r²SCAN+rVV10 single points on the same structures for 1099 steps of smaller fragments without spin. Its barriers differed from our DFT code's by a mean 0.004 eV (0.6% of their mean size), and by at most 0.03."], "outcome": "The top is a saddle that was converged on DFT's forces, with a negative curvature along its mode. DFT relaxations from its two sides gave the structures before and after it. Those could stop at 0.05 eV/Å, so either may be a shelf and no true minimum. It's the highest point of a path of several stages, not all of which DFT followed.", "top_above_the_reactants_eV": {"r²SCAN+rVV10": 1.31, "optB88-vdW": 0.93, "RPBE": 1.23}, "reaction_energy_eV": {"rev-vdW-DF2": -0.33, "r²SCAN+rVV10": -0.33, "optB88-vdW": -0.35, "RPBE": -0.09, "range": "0.26 eV, 95% of their mean size (0.02 eV without RPBE)", "signs": "agree"}, "rates": {"about": "By transition-state theory, at kT/h over the highest in free energy of the top and the two sides, with no tunnelling, diffusion or count of equivalent paths. Where two fragments meet, a constant is per site, and is to be multiplied by both coverages. The adsorbate's atoms vibrate harmonically on a rigid slab, with imaginary modes and those under 50 cm⁻¹ raised to that, which understates the entropy of what is loosely bound.", "°C": [200, 300, 400], "forward": {"rev-vdW-DF2_zero_point_change_to_the_top_eV": -0.05, "rev-vdW-DF2_prefactor_over_the_top_at_300_°C_per_s": "3.7e+12", "log10_rate_constant_per_s": {"rev-vdW-DF2": [2.4, 4.2, 5.5], "r²SCAN+rVV10": [-0.9, 1.5, 3.2], "optB88-vdW": [3.1, 4.8, 6.0], "RPBE": [-0.1, 2.1, 3.7], "range": [4.0, 3.3, 2.8], "range_without_RPBE": [4.0, 3.3, 2.8]}}, "backward": {"rev-vdW-DF2_zero_point_change_to_the_top_eV": -0.03, "rev-vdW-DF2_prefactor_over_the_top_at_300_°C_per_s": "1.2e+13", "log10_rate_constant_per_s": {"rev-vdW-DF2": [-0.8, 1.7, 3.4], "r²SCAN+rVV10": [-4.0, -1.0, 1.1], "optB88-vdW": [-0.3, 2.1, 3.7], "RPBE": [-0.7, 1.7, 3.4], "range": [3.7, 3.1, 2.6], "range_without_RPBE": [3.7, 3.1, 2.6]}}}, "in_rev-vdW-DF2": {"apart": {"Al(dmap)*": "Al to 4 Al; O to 1 Al", "Al*": "Al to 4 Al", "dmap*": "O to 2 Al; N to 1 Al"}, "along_the_path": {"before": {"eV_against_the_top_on_the_structures_mesh": -0.23, "parting_Al1–O8_Å": 1.92, "bonded": "Al to 4 Al; O to 1 Al"}, "top": {"eV_against_the_top_on_the_structures_mesh": 0.0, "parting_Al1–O8_Å": 2.6, "bonded": "Al to 2 Al; O to 1 Al; N to 1 Al"}, "after": {"eV_against_the_top_on_the_structures_mesh": -1.1, "parting_Al1–O8_Å": 4.55, "bonded": "Al to 4 Al; O to 1 Al; N to 1 Al"}}, "at_the_top": {"bonds_to_the_slab_Å": {"Al1–Al(s)": [2.51, 2.62], "O8–Al(s)": [1.79], "N12–Al(s)": [2.39]}, "own_bonds_Å": {"C2–C6": 1.52, "C6–O8": 1.42, "C6–C9": 1.52, "C9–N12": 1.5, "N12–C13": 1.49, "N12–C17": 1.48}, "bader_charge_e": "not given, as its basins were doubtful", "work_function_eV": {"clean": 4.22, "with_it": 3.23}, "largest_move_of_a_slab_atom_Å": 0.26, "wavenumbers_cm-1": "120i 60 66 86 97 146 151 187 203 209 244 245 274 289 312 327 417 440 487 517 574 817 873 899 942 977 987 1054 1073 1077 1111 1150 1165 1206 1264 1287 1316 1349 1358 1377 1401 1416 1417 1427 1431 1437 1441 1443 2811 2877 2892 2897 2927 2936 2960 2966 2997 3004 3006 3015", "structure_Å": "Al1 0.00 0.00 2.02; C2 3.62 -0.48 3.97; H3 4.11 -1.03 4.80; H4 4.37 0.19 3.52; H5 2.82 0.14 4.39; C6 3.08 -1.43 2.92; H7 3.91 -2.06 2.53; O8 2.50 -0.70 1.85; C9 1.98 -2.32 3.48; H10 2.27 -2.73 4.47; H11 1.09 -1.68 3.64; N12 1.58 -3.45 2.60; C13 0.24 -3.91 3.05; H14 -0.04 -4.83 2.53; H15 -0.51 -3.13 2.82; H16 0.25 -4.11 4.14; C17 2.52 -4.57 2.85; H18 3.55 -4.26 2.58; H19 2.24 -5.44 2.25; H20 2.50 -4.84 3.92; Al(s) 0.70 1.21 -0.07; Al(s) -1.00 -1.46 0.09; Al(s) 3.02 -0.52 0.14; Al(s) 1.45 -3.02 0.25"}}, "run_times": ["a search for a fragment's poses with the learned potential PET-MAD (104 atoms): 709 s on 16 vCPUs (AMD EPYC).", "a search for a step's saddles with the learned potential PET-MAD (104 atoms): 3,566 s on 16 vCPUs (Intel Xeon).", "rev-vdW-DF2 search for a saddle and its ends in our DFT code, with the learned potential PET-MAD choosing the steps, 2 runs (104 atoms): 540 to 6,869 s each on 16 vCPUs (AMD EPYC, Intel Xeon).", "rev-vdW-DF2 relaxation of a slab in our DFT code (84 atoms): 53 s on 16 vCPUs (Intel Xeon).", "rev-vdW-DF2 single point on a slab in our DFT code, with a search for lower electronic states, 3 runs (84 to 104 atoms): 37 to 475 s each on 16 vCPUs (AMD EPYC, Intel Xeon).", "r²SCAN+rVV10 single point on a slab in our DFT code, with a search for lower electronic states, 2 runs (84 to 104 atoms): 130 to 625 s each on 16 vCPUs (AMD EPYC, Intel Xeon).", "optB88-vdW single point on a slab in our DFT code, with a search for lower electronic states, 2 runs (84 to 104 atoms): 58 to 73 s each on 16 vCPUs (AMD EPYC, Intel Xeon).", "RPBE single point on a slab in our DFT code, with a search for lower electronic states, 2 runs (84 to 104 atoms): 44 to 81 s each on 16 vCPUs (Intel Xeon).", "searches for saddles and their ends with a learned potential, and not DFT (104 atoms): 19 s on one shared H100.", "rev-vdW-DF2 relaxation of a held top in our DFT code, with the learned potential PET-MAD choosing the steps (104 atoms): 164 s on 16 vCPUs (Intel Xeon).", "rev-vdW-DF2 force constants of an adsorbate by finite differences in our DFT code, 4 runs (104 atoms): 641 to 862 s each on 16 vCPUs (AMD EPYC, Intel Xeon)."]}